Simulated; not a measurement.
{"formula": "TiTa2W", "space_group": "P4/mmm", "property": "magnetic moments under pressure", "method": {"name": "r²SCAN, from cells of slightly less and more volume with the shape and atoms relaxed, at 0 K", "program": "dft", "known_error": "In our tests of r²SCAN on three strongly magnetic metals, the net moment's fall with pressure was within 12% of the measured one in two of them, but three times too small in YFe₂, and in 29 crystals whose d ln m/d ln V was 1 or more, another meta-GGA found no magnetic order in half, and typically differed by a factor of two in the rest."}, "notes": ["The values leave out spin–orbit coupling.", "The remaining notes are on the crystal's structure and ground state.", "r²SCAN can give a metal moments that are too large, or that the real one lacks, and can choose the wrong order."], "caution": "The crystal's structure or ground state is in some doubt; see the notes after the results.", "structure": {"cell": {"a": 4.597, "c": 3.241}, "sites": [["Ti", "1a", 0, 0, 0], ["Ta", "2e", 0, 0.5, 0.5], ["W", "1c", 0.5, 0.5, 0]], "relaxed_in": "r²SCAN", "starting_structure": "a calculated one from the Alexandria database"}, "values": {"log_moment_slope_with_log_volume": 4.8, "hydrostatic_bulk_modulus_GPa": 195}, "ground_state": {"method": "r²SCAN", "program": "dft", "energy_above_hull_meV_per_atom": 51, "magnetic_order": "antiferromagnetic"}, "notes_on_the_results": {"notes": ["With 2% less and more volume (steps of 0.02 in ln V), and the shape and atoms relaxed, in the same magnetic order, the pressure changes by +4.01 and −3.78 GPa, which is a bulk modulus of 195 GPa. Each 1% of volume changes a by 0.33% and c by 0.34%.", "The integral of the spin density's size, which is 0.34 μB per atom, changes by −10.71% when squeezed and by +8.47% when stretched, so d ln m/d ln V is 4.80.", "The remaining notes are on the crystal's structure and ground state.", "Another structure of this formula, one from the Materials Project in space group Fm-3m, lies 10 meV per atom below the crystal.", "In its magnetic order, a distortion strains the crystal by up to 0.6%, which is averaged out in the structure that is given."]}, "run_times": {"this_property": ["r²SCAN relaxation in a fixed cell, 8 runs (8 atoms, 672 k-points, spin-polarised, 1 step): 9 to 30 s each on 16 vCPUs, summing to 3.0 min."]}}